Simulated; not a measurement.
{"formula": "La2NiAu", "space_group": "Pmn2_1", "property": "optical response and colour of a metal", "method": {"name": "r²SCAN", "program": "dft", "known_error": "In our tests on 21 metals, its reflectance near 633 nm missed the measured one by 4 percentage points in the median, but by 19 to 28 in copper, TiN and AuAl₂, and in an earlier test by 38 in VN."}, "notes": ["The spectrum is that of independent particles, without local fields or spin–orbit coupling. The free electrons' damping isn't calculated, but taken as 0.1 eV. The transitions between bands are smeared by 0.1 eV, and their lifetimes, which would smooth peaks and dips, are left out.", "A reflectance is a flat surface's at normal incidence, and the colour is that of its mirror reflection in daylight. They and ε are means over polarisations. The film is free-standing and has that mean ε, and the sunlight is AM1.5G. The sphere is far smaller than the wavelength, and a value for a range is a mean over photon energy. The dip is the lowest clear local minimum from 390 to 750 nm, and its place is only rough.", "r²SCAN puts the filled d bands of Au too high, so any transitions from them begin too low, in a true metal by some tenths of an eV. r²SCAN misplaces the f levels of La, so the transitions from or to them are unreliable.", "The lowest plasmon is taken as the first energy at which ε₁ rises through zero with an ε₂ under 2, or under 5 if that zero is sharp. The strongest peak of energy loss can lie far higher. Over 8 eV ε₁ often grazes zero, so the plasmon can be many eV wide, and another zero could have counted. Its energy hasn't been tested against measurement."], "caution": "The crystal's structure or ground state is in some doubt; see the notes after the results.", "values": {"unscreened_plasma_energy_of_free_electrons_eV": 3.28, "least_unscreened_plasma_energy_over_polarisations_eV": 2.83, "polarisation_of_plasmon_and_onset": "along c", "lowest_plasmon_eV": 11.35, "interband_onset_eV": null, "reflectance_percent": {"450 nm": 55, "550 nm": 56, "633 nm": 61, "650 nm": 61}, "permittivity_at_633_nm": {"ε1": -6.6, "ε2": 19}, "dip_in_reflectance": {"wavelength_nm": 480, "reflectance_percent": 53}, "interband_ε2": {"0.5 eV": 62, "0.75 eV": 48, "1 eV": 40, "1.25 eV": 31, "1.5 eV": 24, "2 eV": 18, "3 eV": 11, "5 eV": 5.2}, "plasmonic_quality_−ε1/ε2_at_633_nm": 0.34, "colour_CIELAB": {"L*": 80, "a*": 4, "b*": 2, "C*": 4}, "sunlight_absorbed_by_an_opaque_piece_percent": 39, "daylight_through_a_10_nm_film_percent": 27, "width_of_hyperbolic_range_eV": 0.0, "absorption_of_a_small_sphere_in_water_um2_per_um3": {"400 to 700 nm": 18, "700 to 1350 nm": 5.1}, "mean_interband_ε2_from_800_to_2500_nm": 39}, "structure": {"cell": {"a": 4.519, "b": 7.517, "c": 5.977}, "sites": [["La", "2a", 0, 0.055, 0], ["La", "2a", 0, 0.5777, 0.2134], ["Ni", "2a", 0, 0.2082, 0.5101], ["Au", "2a", 0, 0.7074, 0.7199]], "relaxed_in": "r²SCAN", "starting_structure": "a calculated one from the Open Quantum Materials Database"}, "ground_state": {"method": "r²SCAN", "program": "dft", "energy_above_hull_meV_per_atom": 37, "magnetic_order": "none"}, "notes_on_the_results": {"notes": ["The free electrons' plasma energy is 3.28 eV (3.4 along a, 2.8 along b and 3.6 along c). The plasmon is given for light polarised along c, where the crystal conducts best. That polarisation's ε₁ first rises through zero at 4.79 eV, but with an ε₂ of 4.1 that is too damped to count as a plasmon. With such a loss a zero counts only if its width is under a fifth of its energy, and this one's width is 1.40 eV. The lowest zero that is sharp, or has little loss, is the plasmon at 11.35 eV.", "Up to 8 eV, the mean ε₂ of the transitions between bands has a local peak of 7.0 at 5.4 eV. For light polarised along c, the ε₂ of the transitions between bands is already over 1 at 0.3 eV, the lowest energy that is looked at, so no onset is given. A clear window, in which it stays under 1 just above the plasmon, is looked for only where the plasmon lies under 5 eV.", "Between 0.5 and 5 eV, a small sphere of it in water absorbs with its most prominent peak at 4.26 eV, where its cross-section for each volume is 84 μm² per μm³ and ε is −2.2 + 4.2i for the polarisation that absorbs most. The sphere's plasmon needs ε₁ near −3.5 and a small ε₂.", "From 0.51 eV to 1.16 eV, ε₁ is negative for one polarisation and positive for another, and that is the widest of several such stretches. But to count as hyperbolic it has to be larger in size than ε₂ in both, and no such range is 0.05 eV wide. Within that stretch it comes nearest at 0.68 eV, where ε is −23 + 46i along a, 12 + 50i along b and −9.1 + 57i along c.", "The remaining notes are on the crystal's structure and ground state.", "The crystal lies 37 meV per atom above another structure of this formula, one built by analogy with a form of La₂NiSb, in space group Pnma."]}, "run_times": {"this_property": ["r²SCAN single point with independent-particle optics (8 atoms, 280 k-points, 140-point k-mesh for the optics, 175 bands, k·p interpolation between the k-points): 2.6 min on 4 vCPUs (Intel Xeon)."]}}